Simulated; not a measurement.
{"formula": "ZrFeB4", "space_group": "Cmmm", "property": "relaxed structure and formation energy", "method": {"name": "r²SCAN", "program": "dft", "known_error": "On magnetic metals in our tests, it missed measured formation enthalpies by 0.08 eV per atom and volumes by 2% on average. Its competing phases and elements may have used one too. Put on one zero, their energies agreed within 0.13 meV per atom in nine of ten, but about one magnetic run in fifty ended in another state."}, "notes": ["A learned potential took the relaxation's first steps, and DFT finished it. No distortion of lower symmetry was looked for, except any that an order of spins or orbitals brings, so the crystal may be unstable against one.", "The hull is built from a list of measured and predicted phases of these elements, in the same method. Most of those were relaxed by a learned potential and then loosely by DFT, which in a few left the potential's cell as it was.", "In our tests the cohesive energies of 22 transition metals missed by 0.4 eV per atom on average, and a compound carries its elements' errors in proportion.", "The states at the Fermi level are averaged over about 0.1 eV.", "A label such as B1 counts that element's sites, in the structure's order.", "The formation energy is relative to ω-Zr (lower in r²SCAN than its usual form), ferromagnetic bcc Fe and α-rhombohedral B.", "r²SCAN puts the magnetic metals Cr, Fe and Co too low in energy beside many of their compounds, so one that has been made can seem unstable, most of all where that element is among its competing phases. In our tests, the formation energies of CoSb, Co₂P, Zr₂Co, HfCo₂, FeGe, FeSi and Cr₃Si lay about 0.1 to 0.2 eV per atom above measured ones, but those of Pt's alloys with Cr or Fe (CrPt₃, FePt, FePt₃ and Fe₃Pt) lay about as far below.", "r²SCAN can give a metal moments that are too large, or that the real one lacks, and can choose the wrong order."], "values": {"formation_energy_eV_per_atom": -0.637, "energy_above_hull_meV_per_atom": 0, "cohesive_energy_eV_per_atom": 6.49, "band_gap_eV": 0.0, "states_at_fermi_level_per_eV_per_atom": 0.2, "unenhanced_sommerfeld_coefficient_mJ_per_K2_per_mol_of_atoms": 0.47, "density_g_per_cm3": 5.98, "volume_Å3_per_atom": 8.81, "magnetic_order": "antiferromagnetic", "kind_of_order_is_decided_in_this_method": true, "net_moment_μB_per_formula_unit": 0.0, "dimensions_of_bonding": 3, "is_polar": false, "nearest_neighbours_Å": {"B–B": 1.69, "Fe–B": 2.17, "Zr–B": 2.51}, "neighbours": {"Zr": "14 B (2 at 2.51, 8 at 2.58 and 4 at 2.63 Å), 4 Fe (2 at 2.91 and 2 at 3.02 Å) and 5 Zr (2 at 3.28, 1 at 3.59 and 2 at 3.67 Å)", "Fe": "10 B (2 at 2.17, 4 at 2.20 and 4 at 2.23 Å), 1 Fe at 2.52 Å and 4 Zr (2 at 2.91 and 2 at 3.02 Å)", "B1": "3 B (1 at 1.74 and 2 at 1.80 Å), 2 Fe at 2.17 Å and 4 Zr at 2.58 Å", "B2": "3 B at 1.69 Å, 4 Fe at 2.23 Å and 2 Zr at 2.51 Å", "B3": "3 B (1 at 1.69, 1 at 1.71 and 1 at 1.80 Å), 2 Fe at 2.20 Å and 4 Zr (2 at 2.58 and 2 at 2.63 Å)"}, "lowest_mixture_of_other_formulas": [{"formula": "ZrB2", "space_group": "P6/mmm", "share_of_atoms": 0.5, "formation_energy_eV_per_atom": -1.063, "structure_is_from": "the Materials Project"}, {"formula": "FeB", "space_group": "Cmcm", "share_of_atoms": 0.333, "formation_energy_eV_per_atom": -0.265, "structure_is_from": "the Materials Project"}, {"formula": "B", "share_of_atoms": 0.167}], "energy_above_that_mixture_meV_per_atom": -17}, "structure": {"cell": {"a": 7.098, "b": 9.079, "c": 3.28}, "sites": [["Zr", "4i", 0, 0.1979, 0], ["Fe", "4g", 0.3228, 0, 0], ["B", "4h", 0.1225, 0, 0.5], ["B", "4j", 0, 0.4068, 0.5], ["B", "8q", 0.2236, 0.3421, 0.5]], "relaxed_in": "r²SCAN", "before_relaxation": {"source": "a calculated one, made by putting other elements into a structure from the Materials Project or the Crystallography Open Database and relaxing it with the learned potential PET-OMat", "space_group": "Cmmm", "cell": {"a": 7.111, "b": 9.075, "c": 3.261}, "sites": [["Zr", "4i", 0, 0.2, 0], ["Fe", "4g", 0.321, 0, 0], ["B", "4h", 0.1228, 0, 0.5], ["B", "4j", 0, 0.4078, 0.5], ["B", "8q", 0.2243, 0.3421, 0.5]]}}, "notes_on_the_results": {"notes": ["Another structure of this formula, one from OQMD in space group Pbam, lies 1 meV per atom below the crystal, which counts as a tie, and has nearly the same volume.", "It has no gap, as the valence and conduction bands overlap, by at least 0.37 eV."]}, "run_times": {"relaxation_and_ground_state": ["The learned potential PET-OMat, first guess at the structure, which DFT may not use (12 atoms): 16 s on 4 vCPUs (AMD EPYC).", "r²SCAN single point, 10 runs: from 7 s (12 atoms, 105 k-points, spin-polarised) to 59 s (12 atoms, 882 k-points, spin-polarised) on 4 vCPUs, summing to 4.2 min.", "r²SCAN single point, 7 runs (spin-polarised): from 9 s (12 atoms, 432 k-points, light settings) to 34 s (24 atoms, 448 k-points) on 16 vCPUs, summing to 2.3 min.", "r²SCAN relaxation, 4 runs (12 atoms): from 11 s (336 k-points, 4 steps) to 35 s (336 k-points, spin-polarised, 6 steps) on 4 vCPUs, summing to 88 s.", "r²SCAN relaxation, 2 runs (12 atoms, spin-polarised): 4 s (384 k-points, 5 steps) and 5 s (300 k-points, 9 steps) on one H100 GPU.", "r²SCAN relaxation, 3 runs (24 atoms, spin-polarised): from 30 s (150 k-points, 10 steps) to 44 s (150 k-points, 12 steps) on 16 vCPUs (AMD EPYC), summing to 1.8 min.", "r²SCAN single point, 5 runs (spin-polarised, light settings): from 92 s to 3.9 min (both of those: 24 atoms, 216 k-points) on 4 vCPUs, summing to 13 min.", "r²SCAN single point, 3 runs (24 atoms, 216 k-points, spin-polarised, light settings): 50 to 92 s each on 16 vCPUs, summing to 3.3 min.", "r²SCAN single point (24 atoms, 216 k-points, spin-polarised, light settings): 15 s on one H100 GPU.", "r²SCAN single point with band energies, 3 runs (24 atoms, 448 k-points, spin-polarised): from 21 s (bands at 42 k-points) to 63 s (bands at 286 k-points) on 16 vCPUs (AMD EPYC), summing to 2.0 min.", "Together these used 3.8 vCPU-hours and 24 s of an H100."]}}